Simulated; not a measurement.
{"material": "amorphous SiO₂/largely crystalline HfO₂ with an oxide layer of 75% P and 25% Nb", "family": "dipole layers between amorphous silica and largely crystalline hafnia", "design": {"dopant": "Nb", "codopant": "P", "share": 75}, "added_cations_1e14_per_cm2": {"Nb": 1.81, "P": 5.44}, "method": "Learned potentials made this structure. NEP89 quenched the two films, and PET-MAD relaxed them, and then, with every mass set to 25 u, melted the middle of the stack at 5000 K, held it at 3200 K for 4.5 ps, cooled it to 1400 K in 9 ps and then to 100 K, and relaxed it. r²SCAN at 500 eV (PAW, Γ point, dipole correction) then relaxed it for up to 12 steps, towards 0.12 eV/Å. Atoms tagged 0 stayed where the potentials put them, and those tagged 2 moved as one body. The undoped stacks' and crystalline oxides' values were calculated beforehand in the DFT code, with the same PAW files. A threshold shift is the vacuum step of a blank, which is the same stack with a layer of HfO₂, less this stack's. Each film's order is measured by the strongest Bragg peak of its outermost 12 cations, which is 1 in a perfect crystal. With only that many atoms, even a glass has a sizeable peak by chance. They are mostly atoms that are held during the melt, so either film can be less ordered nearer the layer. A cell counts only if a chain of bonds to oxygen joins the silica to the hafnia. By our own rule, a bond is within 1.25 times the sum of two covalent radii, or 3.1 Å for Ag, Cd, Hg, Tl, Pb, Bi and Po. This test wasn't applied to the blank's cells, or to those of the check against measurements. In trials with P alone, no chain of bonds joined the silica to the hafnia in 3 of 16 cells. The shift of such a cell is that of two separate faces with the oxide between them, and not of a bonded gate stack.", "check_against_measurements": "This method missed its check: for six elements, differences between mean shifts were 0.32 V off, where 0.25 was allowed and predicting no change gives 0.44. That supports a large change's direction, and not its size. The other quantities are unchecked. No measured shift was compared for Nb. No measured shift was compared for P.", "limits": "There is no silicon channel, gate metal or fixed charge, and the layer was put at the interface by hand. The potentials have no explicit long-range electrostatics. PET-MAD's energies favour large dipoles more than r²SCAN's do, so it probably exaggerates differences between layers. The slab's free faces can set its gap. The melt's height is fixed by an assumed volume for each oxide, which the added thickness mostly repeats.", "zero_of_the_shifts": "The blank only adds HfO₂ to HfO₂, which should shift nothing, yet its vacuum step lies 0.26 ± 0.05 V from that of the stack with no layer, for an unknown cause. So the zero of these shifts is unsure by about that much, and those from the blank were mostly more negative than the measured ones.", "threshold_shift_of_all_cells_V": {"mean": -0.595, "standard_error": 0.086, "cells": 114, "mean_from_the_stack_with_no_layer": -0.318}, "r2SCAN": {"vacuum_step_hafnia_less_silica_eV": -0.735, "slab_gap_eV": 2.775, "highest_filled_state_shares": {"O": 0.95, "Si": 0.0, "Hf": 0.05, "P": 0.0, "Nb": 0.0}, "lowest_empty_state_shares": {"O": 0.31, "Si": 0.0, "Hf": 0.03, "P": 0.02, "Nb": 0.64}, "threshold_shift_V": -0.263, "largest_force_left_eV_per_angstrom": 0.108, "dopants": {"Nb": {"effective_coordination_number": 4.93, "oxygen_bond_angstrom": 1.92, "share_of_its_oxygens_on_Si": 0.0, "share_of_its_oxygens_on_Hf": 0.82}, "P": {"effective_coordination_number": 3.89, "oxygen_bond_angstrom": 1.534, "share_of_its_oxygens_on_Si": 0.09, "share_of_its_oxygens_on_Hf": 0.68}}, "strongest_Bragg_peak_of_the_outermost": {"Hf": 1.0, "Si": 0.55}, "fewest_bonds_to_cut_to_part_the_films": 2, "Si_O_Si_bridges": 47, "oxygens_on_one_Si": 2, "O_O_bonds": 0}, "structure_from_the_learned_potentials": {"cell_angstrom": [10.5, 10.5, 30.0], "elements": "O O Si Si Si Si O Si O O O Si O O O O O O O O Si Si Si Si O O O O O O O Si O O O O O O Si O Si O O O Si Si Si Si O O Si Si Si O O O Si O O O O O O Si Si Si O O O O O O Hf O O O Hf O Hf O O Hf Hf O Hf O O O O Hf O Hf Hf O O O O O O O O O O O O O O O O Hf O O Hf Hf O Hf O O O O Hf Hf Hf O Hf Hf Hf Hf O O O O O O Hf O O O O Hf Hf O O Hf O O O P O O P O O O P O P O P O Nb P O O O O O O O O Nb O", "tags": "0100001111100111010100100100001000100110110110111110111110110001001100001121112222212221222111221122212121111112122221121212122112112221121121211111111111111111111111111111", "positions_angstrom": [[1.488, 1.186, 6.805], [3.611, 1.533, 9.635], [5.208, 3.607, 6.149], [2.001, 6.512, 8.37], [0.108, 1.765, 7.5], [2.524, 10.424, 6.579], [0.264, 3.904, 10.865], [8.1, 1.172, 11.668], [3.491, 3.468, 11.483], [3.867, 0.855, 12.12], [6.988, 2.307, 11.974], [10.142, 4.735, 7.8], [2.964, 9.984, 8.098], [9.747, 8.968, 10.229], [4.744, 9.751, 10.2], [7.96, 10.468, 12.76], [0.076, 7.246, 5.006], [9.187, 8.04, 12.625], [6.92, 10.474, 6.018], [5.209, 9.348, 12.872], [5.449, 0.636, 6.352], [6.545, 5.991, 6.291], [4.244, 4.892, 11.39], [3.738, 6.014, 6.014], [5.057, 3.62, 7.766], [6.574, 3.791, 9.828], [7.717, 6.801, 5.535], [5.443, 2.107, 5.672], [2.614, 6.814, 5.182], [1.752, 9.341, 5.648], [2.336, 7.16, 9.784], [5.653, 4.68, 8.829], [9.348, 0.839, 6.991], [1.266, 7.563, 7.374], [7.314, 8.668, 10.946], [9.539, 5.99, 6.979], [3.376, 6.123, 7.599], [3.026, 8.757, 11.803], [9.473, 4.83, 10.534], [9.103, 8.836, 6.121], [4.18, 9.831, 11.723], [0.166, 1.784, 9.137], [10.342, 3.314, 7.019], [9.584, 1.768, 11.671], [6.873, 3.832, 11.42], [9.23, 7.217, 5.935], [3.159, 1.941, 11.136], [7.832, 8.864, 12.503], [4.547, 5.302, 9.845], [9.1, 4.428, 9.006], [0.258, 2.285, 10.691], [4.172, 0.146, 8.977], [2.462, 7.313, 11.385], [8.296, 4.557, 11.606], [9.708, 6.41, 10.483], [0.985, 7.453, 11.954], [10.061, 7.74, 11.303], [7.96, 9.428, 8.215], [1.594, 1.686, 11.329], [7.93, 0.54, 10.185], [6.523, 4.466, 5.723], [3.907, 4.44, 5.586], [3.986, 0.092, 5.832], [8.23, 9.49, 9.807], [1.427, 7.761, 5.758], [8.323, 10.082, 6.789], [5.678, 4.667, 12.145], [3.356, 6.102, 11.996], [5.176, 6.732, 5.824], [1.083, 5.178, 8.41], [6.45, 5.825, 7.942], [5.37, 0.556, 7.971], [5.815, 4.478, 19.404], [8.718, 3.655, 17.813], [7.538, 4.203, 23.172], [7.833, 0.395, 18.968], [1.751, 2.236, 17.296], [5.672, 8.046, 20.785], [7.539, 7.984, 24.551], [0.543, 6.737, 22.969], [4.038, 4.209, 23.181], [5.789, 5.32, 23.455], [4.036, 7.987, 24.557], [10.171, 1.824, 16.854], [5.789, 0.076, 23.464], [0.538, 4.208, 23.181], [9.288, 1.438, 24.944], [2.877, 3.933, 17.938], [2.287, 1.443, 24.951], [4.038, 2.739, 24.575], [5.788, 1.44, 24.941], [9.306, 9.397, 18.432], [7.483, 6.83, 20.846], [2.201, 2.69, 21.264], [2.288, 9.135, 24.988], [2.288, 3.888, 24.994], [4.078, 5.676, 19.31], [9.344, 0.294, 21.358], [9.285, 3.883, 24.993], [0.541, 9.462, 23.171], [4.031, 1.49, 22.988], [0.393, 10.333, 19.345], [2.287, 6.693, 24.934], [5.97, 10.241, 15.016], [7.537, 1.485, 22.986], [7.908, 9.417, 16.886], [9.082, 5.586, 21.26], [5.814, 5.544, 21.288], [10.183, 7.55, 18.445], [5.996, 9.388, 19.298], [2.424, 8.01, 20.272], [4.026, 6.738, 22.971], [7.752, 1.425, 20.841], [0.54, 7.985, 24.556], [5.79, 9.131, 24.983], [2.288, 0.081, 23.469], [7.538, 9.458, 23.165], [2.157, 0.178, 21.328], [4.12, 10.05, 19.849], [4.037, 9.462, 23.171], [3.673, 7.466, 16.724], [0.538, 2.738, 24.576], [3.979, 6.847, 20.891], [9.29, 6.688, 24.923], [0.531, 1.549, 20.789], [9.288, 5.319, 23.455], [2.288, 5.325, 23.46], [3.886, 1.425, 20.815], [5.897, 0.583, 21.146], [5.791, 3.885, 24.994], [5.532, 0.4, 17.78], [9.418, 2.778, 21.054], [5.786, 6.691, 24.922], [0.54, 1.49, 22.988], [7.538, 2.736, 24.572], [2.467, 5.488, 21.356], [7.512, 5.629, 19.231], [9.287, 9.128, 24.981], [0.312, 5.453, 14.208], [9.179, 4.251, 19.741], [9.29, 0.075, 23.464], [9.298, 3.802, 15.423], [7.537, 6.732, 22.967], [2.403, 4.158, 19.918], [5.047, 8.164, 17.965], [4.385, 3.195, 20.129], [1.916, 6.678, 17.509], [1.619, 9.592, 16.386], [7.229, 3.163, 19.986], [0.513, 5.35, 19.066], [0.118, 4.776, 15.474], [1.154, 3.87, 16.088], [2.293, 8.585, 15.457], [2.596, 1.281, 18.944], [0.504, 6.383, 17.93], [10.206, 5.826, 16.672], [4.009, 4.049, 16.828], [7.038, 8.257, 13.83], [5.704, 8.92, 14.264], [0.142, 9.43, 16.684], [2.264, 9.685, 19.581], [9.042, 2.805, 16.626], [4.859, 7.97, 15.036], [7.929, 8.439, 19.647], [7.775, 2.023, 16.174], [5.394, 3.905, 17.486], [1.975, 0.552, 16.12], [3.958, 5.472, 16.227], [0.65, 2.949, 19.192], [3.603, 2.826, 16.032], [6.867, 0.38, 16.624], [2.467, 9.195, 17.697]]}, "structure_after_r2SCAN": {"cell_angstrom": [10.5, 10.5, 30.0], "elements": "O O Si Si Si Si O Si O O O Si O O O O O O O O Si Si Si Si O O O O O O O Si O O O O O O Si O Si O O O Si Si Si Si O O Si Si Si O O O Si O O O O O O Si Si Si O O O O O O Hf O O O Hf O Hf O O Hf Hf O Hf O O O O Hf O Hf Hf O O O O O O O O O O O O O O O O Hf O O Hf Hf O Hf O O O O Hf Hf Hf O Hf Hf Hf Hf O O O O O O Hf O O O O Hf Hf O O Hf O O O P O O P O O O P O P O P O Nb P O O O O O O O O Nb O", "tags": "0100001111100111010100100100001000100110110110111110111110110001001100001121112222212221222111221122212121111112122221121212122112112221121121211111111111111111111111111111", "positions_angstrom": [[1.488, 1.186, 6.805], [3.604, 1.538, 9.615], [5.208, 3.607, 6.149], [2.001, 6.512, 8.37], [0.108, 1.765, 7.5], [2.524, 10.424, 6.579], [0.243, 3.892, 10.854], [8.082, 1.144, 11.668], [3.468, 3.488, 11.434], [3.848, 0.88, 12.101], [6.988, 2.297, 11.966], [10.142, 4.735, 7.8], [2.964, 9.984, 8.098], [9.756, 8.975, 10.228], [4.754, 9.764, 10.194], [7.953, 10.425, 12.743], [0.076, 7.246, 5.006], [9.195, 8.028, 12.618], [6.92, 10.474, 6.018], [5.266, 9.435, 12.829], [5.449, 0.636, 6.352], [6.545, 5.991, 6.291], [4.244, 4.9, 11.382], [3.738, 6.014, 6.014], [5.057, 3.62, 7.766], [6.569, 3.783, 9.824], [7.717, 6.801, 5.535], [5.443, 2.107, 5.672], [2.614, 6.814, 5.182], [1.752, 9.341, 5.648], [2.345, 7.162, 9.781], [5.653, 4.68, 8.829], [9.348, 0.839, 6.991], [1.266, 7.563, 7.374], [7.326, 8.616, 10.914], [9.539, 5.99, 6.979], [3.376, 6.123, 7.599], [3.054, 8.765, 11.802], [9.466, 4.836, 10.533], [9.103, 8.836, 6.121], [4.189, 9.862, 11.715], [0.144, 1.777, 9.13], [10.342, 3.314, 7.019], [9.567, 1.74, 11.655], [6.867, 3.822, 11.417], [9.23, 7.217, 5.935], [3.144, 1.956, 11.112], [7.82, 8.822, 12.48], [4.556, 5.317, 9.84], [9.092, 4.443, 9.001], [0.237, 2.277, 10.684], [4.172, 0.146, 8.977], [2.478, 7.329, 11.384], [8.281, 4.566, 11.593], [9.72, 6.413, 10.479], [1.0, 7.474, 11.943], [10.073, 7.744, 11.299], [7.96, 9.428, 8.215], [1.583, 1.69, 11.303], [7.895, 0.517, 10.186], [6.523, 4.466, 5.723], [3.907, 4.44, 5.586], [3.986, 0.092, 5.832], [8.231, 9.476, 9.806], [1.427, 7.761, 5.758], [8.323, 10.082, 6.789], [5.669, 4.654, 12.139], [3.366, 6.114, 11.995], [5.176, 6.732, 5.824], [1.083, 5.178, 8.41], [6.45, 5.825, 7.942], [5.37, 0.556, 7.971], [5.746, 4.028, 19.041], [8.718, 3.336, 17.425], [7.471, 3.722, 22.81], [8.139, 0.292, 18.419], [1.678, 1.818, 16.89], [5.542, 7.523, 20.39], [7.472, 7.503, 24.189], [0.476, 6.256, 22.608], [3.971, 3.728, 22.82], [5.722, 4.839, 23.094], [3.97, 7.506, 24.195], [10.137, 1.51, 16.394], [5.722, -0.406, 23.102], [0.472, 3.727, 22.82], [9.221, 0.957, 24.582], [2.813, 3.49, 17.568], [2.22, 0.962, 24.589], [3.971, 2.258, 24.213], [5.722, 0.959, 24.58], [9.233, 8.959, 18.136], [7.404, 6.381, 20.499], [2.16, 2.192, 20.898], [2.222, 8.654, 24.626], [2.221, 3.406, 24.633], [3.994, 5.174, 18.985], [9.25, -0.187, 20.976], [9.218, 3.402, 24.631], [0.474, 8.981, 22.81], [3.964, 1.009, 22.626], [0.347, 9.89, 19.016], [2.22, 6.212, 24.573], [5.918, 10.013, 15.114], [7.47, 1.004, 22.624], [7.659, 8.926, 16.783], [9.003, 5.133, 20.894], [5.761, 5.061, 20.931], [10.136, 7.136, 18.175], [5.782, 8.733, 18.832], [2.355, 7.538, 19.855], [3.959, 6.257, 22.609], [7.686, 0.987, 20.495], [0.473, 7.504, 24.194], [5.724, 8.65, 24.621], [2.222, -0.4, 23.107], [7.472, 8.977, 22.803], [2.098, -0.301, 20.954], [4.044, 9.548, 19.506], [3.97, 8.981, 22.81], [3.469, 7.028, 16.233], [0.471, 2.257, 24.214], [3.848, 6.348, 20.541], [9.223, 6.207, 24.562], [0.461, 1.085, 20.445], [9.221, 4.838, 23.094], [2.221, 4.844, 23.098], [3.852, 0.938, 20.444], [5.844, 0.152, 20.803], [5.724, 3.404, 24.632], [5.574, 0.123, 17.795], [9.349, 2.318, 20.726], [5.72, 6.21, 24.56], [0.473, 1.009, 22.627], [7.471, 2.255, 24.21], [2.364, 4.994, 20.999], [7.419, 5.226, 18.872], [9.22, 8.647, 24.619], [0.298, 5.177, 13.878], [9.111, 3.787, 19.398], [9.223, -0.406, 23.103], [9.256, 3.512, 15.023], [7.47, 6.251, 22.606], [2.355, 3.661, 19.559], [4.821, 7.61, 17.554], [4.335, 2.704, 19.745], [1.838, 6.245, 17.204], [1.453, 9.182, 16.003], [7.183, 2.717, 19.594], [0.425, 4.892, 18.712], [0.076, 4.47, 15.124], [1.104, 3.561, 15.745], [2.024, 8.132, 15.052], [2.53, 0.805, 18.526], [0.418, 5.96, 17.62], [10.126, 5.495, 16.33], [3.917, 3.632, 16.439], [6.986, 8.15, 13.739], [5.665, 8.835, 14.196], [-0.019, 9.067, 16.368], [2.184, 9.231, 19.192], [9.0, 2.5, 16.214], [4.719, 7.808, 14.73], [7.788, 8.112, 19.358], [7.733, 1.726, 15.798], [5.304, 3.524, 17.092], [1.844, 0.123, 15.7], [3.827, 5.044, 15.809], [0.59, 2.487, 18.854], [3.512, 2.413, 15.634], [6.99, 0.151, 16.718], [2.35, 8.773, 17.275]]}, "notes_on_the_results": {"note": "This is one small cell. Its step scatters from cell to cell by 0.6 to 1.2 V, depending on the layer, so only the mean of many is a prediction. A state's shares are as the DFT code divides it among the atoms, and another division would give other shares. In 30 of the 114 cells in the mean, cutting 3 bonds or fewer would part the two films. The other 84 have a mean shift of −0.62 ± 0.10 V."}, "run_times": ["melt and quench of 2 cells with the learned potential PET-MAD, 64 runs (172 atoms): 2,128 to 6,033 s each on 4 vCPUs (AMD EPYC, Intel Xeon).", "r²SCAN relaxation, 127 runs (172 atoms): 105 to 955 s each on 16 vCPUs (AMD EPYC, Intel Xeon).", "HSE06 single point, 3 runs (172 atoms): 422 to 523 s each on 16 vCPUs (AMD EPYC, Intel Xeon)."]}